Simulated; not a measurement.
{"formula": "K2BiF5", "space_group": "Pnma", "property": "band gap", "method": {"name": "HSE06, without phonons or spin–orbit coupling, but for the values that name the coupling", "program": "dft", "known_error": "In our tests on 56 compounds of Tl, Pb or Bi, HSE06 without spin–orbit coupling missed the measured gap by 0.5 eV on average, and was usually too wide."}, "notes": ["The change that spin–orbit coupling makes to the gap is from HSE06 made self-consistent with it.", "HSE06's band edges weren't searched for again with the coupling, so its gap with that may really be narrower.", "In our tests on 16 gaps under 4 eV, HSE06 with the coupling was 0.2 eV narrower than measured on average, and it can be 1 eV narrower in an ionic crystal."], "caution": "The crystal's structure or ground state is in some doubt; see the notes after the results.", "values": {"band_gap_eV": 6.19, "gap_type": "direct", "valence_top_at": "Γ", "conduction_bottom_at": "Γ", "least_direct_gap_eV": 6.19, "band_gap_with_spin_orbit_eV": 5.5, "least_direct_gap_with_spin_orbit_eV": 5.5}, "structure": {"cell": {"a": 11.195, "b": 7.514, "c": 6.617}, "sites": [["K", "8d", 0.1689, 0.0022, 0.0078], ["Bi", "4c", 0.044, 0.25, 0.5682], ["F", "4c", 0.1713, 0.25, 0.3143], ["F", "4c", 0.2189, 0.25, 0.7256], ["F", "4c", 0.4933, 0.25, 0.5967], ["F", "8d", 0.0951, 0.5414, 0.6176]], "relaxed_in": "r²SCAN", "starting_structure": "a calculated one from the Materials Project"}, "ground_state": {"method": "r²SCAN", "program": "dft", "energy_above_hull_meV_per_atom": 0, "band_gap_eV": 5.29, "band_gap_with_spin_orbit_eV": 4.61, "magnetic_order": "none"}, "notes_on_the_results": {"notes": ["The remaining notes are on the crystal's structure and ground state.", "Learned potentials relaxed some other structures of this formula and put them higher, and DFT didn't calculate them, so one may still be lower.", "The ground state's band edges weren't searched for again with spin–orbit coupling, so its gap with that may be too wide."]}, "run_times": {"this_property": ["HSE06 single point with band energies (32 atoms, 12 k-points, bands at 6 k-points): 37 s on 16 vCPUs (AMD EPYC).", "HSE06 single point (32 atoms, 8 k-points): 20 s on 16 vCPUs (AMD EPYC).", "HSE06+SOC single point (32 atoms, 8 k-points): 71 s on 32 vCPUs (AMD EPYC).", "Together these used 53 vCPU-minutes."]}}